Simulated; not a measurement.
{"formula": "Zr8ZnSn2", "space_group": "C2/m", "property": "orbital make-up of the electronic states", "method": {"name": "r²SCAN, with Löwdin's projections of the states", "program": "our DFT code", "known_error": "In our tests on 61 crystals, our DFT code and VASP agreed within 0.05 eV on a centre and 1 point on a share nine times in ten, but another choice of orbitals often changes a share by 10 to 60% of itself, and typically moves a centre by 0.1 eV, or by 0.3 for an early metal's d and 0.7 for a metal's p."}, "notes": ["Our DFT code projects the states on free atoms' orbitals, made orthogonal by Löwdin's method, and our own script averages over energy, so counts and shares are approximate.", "A shell's centre is the mean energy of the middle 80% of its filled states, over all its element's atoms, and its marks are the means around their 10% and 90% points. Its count includes its share of the bonds, so a formally empty shell has one too.", "In our tests against measurement (in arXiv:1505.05245 and arXiv:2007.11150), r²SCAN put the d states of Zn and Cd 1.6 to 3.2 eV too high.", "Energies are from the Fermi level, and states are counted down to −17 eV. A shell may have gaps between its marks, so its centre is a mean and needn't be a level. Weight in a distant band can pull a mark far out, and the centre too.", "Densities of states are of both spins, and are converged to about 5%, except beside narrow peaks and in dips. Those at the Fermi level are averaged over about 0.1 eV, so beside a steep edge they take in its tail.", "The rest of the states lies in shells that aren't named, such as most elements' outer s, or in no orbital, as between the atoms. Most metals' empty p shells aren't projected on, so their neighbours' counts and shares take in part of that weight.", "These states are calculated without spin–orbit coupling, which would split Sn 5p."], "caution": "The crystal's structure or ground state is in some doubt; see the notes after the results.", "values": {"filled_shells": {"Zr 4d": {"electrons_per_atom": 3.2, "centre_eV": -1.45, "lower_mark_eV": -3.7, "upper_mark_eV": -0.3}, "Zn 3d": {"electrons_per_atom": 9.9, "centre_eV": -6.77, "lower_mark_eV": -6.8, "upper_mark_eV": -6.7}, "Sn 5s": {"electrons_per_atom": 1.3, "centre_eV": -8.03, "lower_mark_eV": -9.0, "upper_mark_eV": -5.2}, "Sn 5p": {"electrons_per_atom": 3.0, "centre_eV": -2.86, "lower_mark_eV": -4.4, "upper_mark_eV": -1.0}}, "states_at_the_fermi_level_per_eV_per_atom": 1.12, "mean_states_per_eV_per_atom_in_ranges_from_the_fermi_level": {"−1.5 to 0 eV": 1.07, "−0.3 to 0 eV": 0.92, "0 to 0.3 eV": 1.04, "0 to 1.5 eV": 0.86}, "shares_at_the_fermi_level_percent": {"Zr 4d": 84, "Sn 5p": 6, "Sn 5s": 1, "the rest": 9}, "states_at_the_fermi_level_per_eV_per_atom_of_its_element": {"Zr 4d": 1.3, "Zn 3d": 0.023, "Sn 5s": 0.037, "Sn 5p": 0.35}}, "structure": {"cell": {"a": 15.699, "b": 4.421, "c": 7.425, "beta": 109.97}, "sites": [["Zr", "4i", 0.0899, 0, 0.4454], ["Zr", "4i", 0.1793, 0, 0.9177], ["Zr", "4i", 0.3596, 0, 0.8055], ["Zr", "4i", 0.4555, 0, 0.2439], ["Zn", "2a", 0, 0, 0], ["Sn", "4i", 0.282, 0, 0.3468]], "relaxed_in": "r²SCAN", "starting_structure": "a calculated one from the Alexandria database"}, "ground_state": {"method": "r²SCAN", "program": "our DFT code", "energy_above_hull_meV_per_atom": 108, "magnetic_order": "ferromagnetic", "kind_of_order_is_decided_in_this_method": false}, "notes_on_the_results": {"notes": ["Within 1.5 eV of the Fermi level the density of states, per eV and atom and averaged over about 0.1 eV, is highest (1.29) at −1.35 eV. Within 1.5 eV of the Fermi level it is lowest (0.68) at +0.40 eV.", "The remaining notes are on the crystal's structure and ground state.", "The magnetic order is undecided, since the lowest states are too close to rank with confidence. DFT often gives a metal weak moments that the real one lacks, so this one's may not be real."]}, "run_times": {"this_property": ["Our DFT code, r²SCAN single point with density of states (11 atoms, 405 k-points, 2,560-point k-mesh for the density of states, spin-polarised): 3.1 min on 16 vCPUs (AMD EPYC)."]}}